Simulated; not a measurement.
{"material": "amorphous SiO₂/largely crystalline HfO₂ with an oxide layer of 50% Ba and 50% Mg", "family": "dipole layers between amorphous silica and largely crystalline hafnia", "design": {"dopant": "Ba", "codopant": "Mg", "share": 50}, "added_cations_1e14_per_cm2": {"Ba": 3.63, "Mg": 3.63}, "method": "Learned potentials made this structure. NEP89 quenched the two films, and PET-MAD relaxed them, and then, with every mass set to 25 u, melted the middle of the stack at 5000 K, held it at 3200 K for 4.5 ps, cooled it to 1400 K in 9 ps and then to 100 K, and relaxed it. r²SCAN at 500 eV (PAW, Γ point, dipole correction) then relaxed it for up to 12 steps, towards 0.12 eV/Å. Atoms tagged 0 stayed where the potentials put them, and those tagged 2 moved as one body. The undoped stacks' and crystalline oxides' values were calculated beforehand in the DFT code, with the same PAW files. A threshold shift is the vacuum step of a blank, which is the same stack with a layer of HfO₂, less this stack's.", "check_against_measurements": "This method missed its check: for six elements, differences between mean shifts were 0.32 V off, where 0.25 was allowed and predicting no change gives 0.44. That supports a large change's direction, and not its size. The other quantities are unchecked. No measured shift was compared for Ba.", "limits": "There is no silicon channel, gate metal or fixed charge, and the layer was put at the interface by hand. The potentials have no explicit long-range electrostatics. PET-MAD's energies favour large dipoles more than r²SCAN's do, so it probably exaggerates differences between layers. The slab's free faces can set its gap. The melt's height is fixed by an assumed volume for each oxide, which the added thickness mostly repeats.", "note": "This is one small glass. Its step scatters from glass to glass by 0.6 to 1.2 V, depending on the layer, so only the mean of many is a prediction. A state's shares are as the DFT code divides it among the atoms, and another division would give other shares.", "zero_of_the_shifts": "The blank only adds HfO₂ to HfO₂, which should shift nothing, yet its vacuum step lies 0.26 ± 0.05 V from that of the stack with no layer, for an unknown cause. So the zero of these shifts is unsure by about that much, and those from the blank were mostly more negative than the measured ones.", "threshold_shift_of_all_cells_V": {"mean": -0.983, "standard_error": 0.074, "cells": 128, "mean_from_the_stack_with_no_layer": -0.718}, "r2SCAN": {"vacuum_step_hafnia_less_silica_eV": -1.49, "slab_gap_eV": 3.823, "highest_filled_state_shares": {"O": 0.95, "Si": 0.02, "Hf": 0.0, "Mg": 0.02, "Ba": 0.01}, "lowest_empty_state_shares": {"O": 0.4, "Si": 0.0, "Hf": 0.6, "Mg": 0.0, "Ba": 0.0}, "threshold_shift_V": -0.15, "largest_force_left_eV_per_angstrom": 0.557, "dopants": {"Ba": {"effective_coordination_number": 5.69, "oxygen_bond_angstrom": 2.758, "share_of_its_oxygens_on_Si": 0.68, "share_of_its_oxygens_on_Hf": 0.41}, "Mg": {"effective_coordination_number": 3.94, "oxygen_bond_angstrom": 1.977, "share_of_its_oxygens_on_Si": 0.93, "share_of_its_oxygens_on_Hf": 0.14}}, "Si_O_Si_bridges": 40, "oxygens_on_one_Si": 16, "O_O_bonds": 0}, "HSE06_on_that_structure": {"vacuum_step_hafnia_less_silica_eV": -1.648, "slab_gap_eV": 4.85}, "structure_from_the_learned_potentials": {"cell_angstrom": [10.5, 10.5, 29.0], "elements": "O O Si O Si O Si O O O O Si O Si O O Si O O O O O O Si O O O O Si O O O Si Si Si O O Si O O Si O Si O O Si Si O O Si O Si Si O Si Si O O O O O O O O O O O Si O O Si Si O O Hf Hf O O O Hf Hf O O O O Hf Hf O Hf O Hf Hf O O O O O O O Hf Hf O O O O O O O O O Hf Hf O O O Hf Hf O O Hf O Hf O O O O Hf O Hf Hf O Hf Hf O O O O O Hf O Hf O O O O O Mg Mg Ba Ba Ba O O O O O Ba Mg Mg O", "tags": "0000110011101101010100000011000010000101101100111010111101000110010010101112212211121221222121112122111121111221121212222122211122211222121212211111111111111111", "positions_angstrom": [[2.664, 7.051, 7.55], [5.564, 3.476, 8.022], [6.219, 0.589, 7.052], [2.446, 10.055, 8.962], [8.249, 6.059, 16.434], [5.791, 8.34, 11.643], [6.163, 3.412, 6.521], [1.375, 8.033, 5.518], [7.288, 10.09, 10.365], [6.632, 6.5, 10.05], [0.749, 5.8, 10.94], [8.824, 4.387, 7.339], [8.215, 4.624, 15.646], [4.591, 1.033, 13.438], [7.292, 1.156, 8.164], [1.846, 4.012, 12.465], [5.41, 6.345, 6.028], [4.064, 7.158, 9.886], [6.736, 7.254, 5.719], [9.774, 0.041, 9.481], [0.376, 8.959, 7.769], [8.032, 5.595, 8.019], [9.531, 3.603, 8.58], [0.558, 3.048, 8.602], [3.46, 4.846, 8.6], [6.916, 9.828, 6.317], [4.355, 3.355, 10.475], [5.563, 0.297, 12.348], [0.179, 8.973, 6.171], [4.008, 6.889, 5.334], [3.392, 2.081, 8.622], [5.607, 4.732, 5.704], [0.665, 4.225, 11.422], [7.649, 8.38, 6.509], [3.836, 6.4, 8.478], [9.908, 4.815, 6.199], [5.872, 1.86, 6.055], [8.211, 0.7, 9.572], [5.21, 6.528, 7.626], [0.75, 8.471, 10.309], [8.308, 2.849, 11.999], [7.77, 8.082, 8.12], [5.332, 6.971, 10.896], [9.173, 6.914, 9.928], [9.162, 8.438, 5.872], [3.307, 0.58, 8.0], [7.862, 6.788, 9.054], [8.215, 1.946, 13.347], [9.722, 3.751, 11.998], [0.934, 4.253, 6.093], [8.362, 7.295, 15.447], [4.21, 3.451, 8.886], [6.67, 9.701, 11.814], [4.971, 5.928, 12.048], [0.735, 9.647, 9.179], [1.756, 10.482, 13.078], [0.987, 2.714, 5.472], [4.374, 2.561, 13.056], [1.383, 4.032, 7.623], [1.86, 5.415, 5.46], [4.829, 0.07, 7.748], [1.076, 3.206, 10.134], [8.287, 1.966, 10.596], [2.594, 0.757, 6.545], [7.766, 3.491, 6.54], [7.164, 3.963, 12.091], [0.278, 0.039, 5.664], [2.464, 6.873, 5.93], [4.383, 5.358, 18.105], [0.528, 1.597, 7.853], [10.396, 7.208, 10.921], [1.073, 1.298, 6.323], [5.068, 3.622, 19.978], [10.25, 3.461, 20.064], [9.514, 5.258, 19.478], [2.596, 8.742, 23.246], [1.125, 8.745, 21.852], [2.359, 6.656, 16.313], [9.096, 8.753, 21.645], [2.597, 1.74, 23.245], [6.37, 5.535, 19.182], [10.448, 7.042, 20.027], [7.932, 6.728, 19.713], [1.45, 10.494, 23.666], [7.352, 1.525, 18.928], [2.596, 5.238, 23.243], [0.013, 3.492, 22.13], [1.316, 5.272, 18.815], [7.85, 5.244, 23.23], [3.894, 6.991, 23.615], [5.259, 6.993, 22.14], [4.149, 1.684, 19.431], [3.893, 10.492, 23.62], [7.86, 4.179, 19.056], [5.388, 0.807, 14.859], [2.645, 2.942, 19.192], [9.096, 1.743, 21.648], [5.232, 10.487, 20.029], [1.128, 5.241, 21.847], [5.257, 10.492, 22.142], [3.136, 4.77, 19.548], [4.181, 8.39, 15.204], [3.196, 0.301, 13.996], [9.558, 6.05, 17.52], [3.842, 8.746, 21.659], [0.038, 8.764, 18.023], [6.738, 6.105, 17.263], [4.891, 9.061, 17.589], [0.346, 0.427, 13.803], [6.372, 8.744, 21.846], [5.26, 3.492, 22.139], [1.049, 0.002, 18.254], [10.069, 10.492, 19.968], [6.374, 1.741, 21.853], [7.702, 0.744, 16.161], [0.015, 6.993, 22.128], [4.12, 8.803, 19.504], [9.147, 6.996, 23.598], [6.704, 10.491, 23.664], [7.849, 8.744, 23.231], [9.1, 5.245, 21.645], [4.39, 6.802, 16.465], [1.449, 3.493, 23.666], [9.145, 10.496, 23.608], [3.846, 1.74, 21.659], [2.742, 0.075, 19.345], [6.675, 0.173, 17.716], [2.083, 10.394, 16.578], [7.851, 1.742, 23.235], [0.011, 10.496, 22.132], [3.894, 3.488, 23.615], [3.93, 10.15, 16.017], [9.061, 8.514, 19.543], [6.374, 5.244, 21.845], [6.705, 3.496, 23.66], [1.452, 6.99, 23.661], [5.142, 7.062, 20.028], [9.144, 3.494, 23.601], [1.116, 6.974, 17.807], [3.846, 5.239, 21.659], [9.172, 1.855, 19.493], [1.128, 1.744, 21.85], [6.706, 6.995, 23.659], [7.621, 9.165, 18.466], [7.796, 9.536, 12.983], [2.587, 7.769, 18.855], [7.333, 0.472, 14.284], [2.851, 2.548, 11.541], [2.697, 6.614, 13.419], [9.935, 2.356, 15.273], [5.93, 3.452, 15.981], [1.556, 8.881, 13.062], [9.807, 7.466, 12.379], [4.79, 1.238, 17.518], [2.135, 0.802, 11.767], [10.347, 1.554, 17.88], [7.586, 6.351, 13.282], [9.976, 9.175, 13.254], [5.292, 3.984, 11.986], [4.798, 5.582, 15.095]]}, "structure_after_r2SCAN": {"cell_angstrom": [10.5, 10.5, 29.0], "elements": "O O Si O Si O Si O O O O Si O Si O O Si O O O O O O Si O O O O Si O O O Si Si Si O O Si O O Si O Si O O Si Si O O Si O Si Si O Si Si O O O O O O O O O O O Si O O Si Si O O Hf Hf O O O Hf Hf O O O O Hf Hf O Hf O Hf Hf O O O O O O O Hf Hf O O O O O O O O O Hf Hf O O O Hf Hf O O Hf O Hf O O O O Hf O Hf Hf O Hf Hf O O O O O Hf O Hf O O O O O Mg Mg Ba Ba Ba O O O O O Ba Mg Mg O", "tags": "0000110011101101010100000011000010000101101100111010111101000110010010101112212211121221222121112122111121111221121212222122211122211222121212211111111111111111", "positions_angstrom": [[2.664, 7.051, 7.55], [5.564, 3.476, 8.022], [6.219, 0.589, 7.052], [2.446, 10.055, 8.962], [9.848, 6.005, 16.084], [5.712, 8.426, 11.515], [6.163, 3.412, 6.521], [1.375, 8.033, 5.518], [7.385, 9.997, 10.184], [6.717, 6.528, 10.065], [1.01, 5.796, 10.739], [8.824, 4.387, 7.339], [9.76, 4.588, 15.303], [5.045, 1.132, 13.252], [7.292, 1.156, 8.164], [1.806, 3.879, 12.463], [5.41, 6.345, 6.028], [4.073, 7.122, 9.894], [6.736, 7.254, 5.719], [9.845, 0.078, 9.465], [0.376, 8.959, 7.769], [8.032, 5.595, 8.019], [9.531, 3.603, 8.58], [0.558, 3.048, 8.602], [3.46, 4.846, 8.6], [6.916, 9.828, 6.317], [4.411, 3.374, 10.474], [5.732, 0.512, 11.918], [0.179, 8.973, 6.171], [4.008, 6.889, 5.334], [3.392, 2.081, 8.622], [5.607, 4.732, 5.704], [0.783, 4.263, 11.279], [7.649, 8.38, 6.509], [3.836, 6.4, 8.478], [9.908, 4.815, 6.199], [5.872, 1.86, 6.055], [8.266, 0.692, 9.52], [5.21, 6.528, 7.626], [0.856, 8.491, 10.266], [8.559, 2.872, 11.927], [7.77, 8.082, 8.12], [5.377, 6.999, 10.856], [9.251, 6.906, 10.015], [9.162, 8.438, 5.872], [3.307, 0.58, 8.0], [7.958, 6.805, 9.07], [9.005, 1.956, 13.202], [9.723, 4.025, 11.624], [0.934, 4.253, 6.093], [10.014, 7.288, 15.137], [4.21, 3.451, 8.886], [6.7, 9.719, 11.621], [5.14, 5.912, 12.008], [0.762, 9.665, 9.157], [2.437, 10.175, 13.236], [0.987, 2.714, 5.472], [4.49, 2.617, 13.028], [1.383, 4.032, 7.623], [1.86, 5.415, 5.46], [4.829, 0.07, 7.748], [1.168, 3.144, 10.095], [8.32, 1.956, 10.565], [2.594, 0.757, 6.545], [7.766, 3.491, 6.54], [7.303, 3.781, 12.397], [0.278, 0.039, 5.664], [2.464, 6.873, 5.93], [5.952, 5.394, 17.779], [0.528, 1.597, 7.853], [10.613, 7.186, 10.866], [1.073, 1.298, 6.323], [6.648, 3.645, 19.665], [11.884, 3.465, 19.767], [11.132, 5.238, 19.173], [4.22, 8.763, 22.933], [2.75, 8.766, 21.54], [3.68, 6.616, 15.949], [10.72, 8.774, 21.332], [4.222, 1.761, 22.932], [7.979, 5.515, 18.824], [12.044, 7.066, 19.702], [9.532, 6.695, 19.402], [3.074, 10.514, 23.354], [8.881, 1.532, 18.57], [4.221, 5.259, 22.93], [1.638, 3.512, 21.817], [2.874, 5.287, 18.515], [9.475, 5.265, 22.917], [5.519, 7.012, 23.303], [6.884, 7.014, 21.827], [5.618, 1.698, 19.146], [5.518, 10.512, 23.308], [9.502, 4.104, 18.794], [6.209, 1.033, 14.424], [4.201, 3.021, 18.875], [10.721, 1.764, 21.335], [6.813, 10.495, 19.686], [2.753, 5.262, 21.534], [6.882, 10.513, 21.83], [4.728, 4.839, 19.24], [5.77, 8.421, 14.981], [3.956, 0.118, 13.981], [11.148, 6.001, 17.183], [5.466, 8.767, 21.347], [1.527, 8.779, 17.772], [8.406, 6.053, 16.957], [6.393, 9.074, 17.36], [1.096, -0.103, 14.166], [7.996, 8.765, 21.534], [6.885, 3.512, 21.827], [2.512, 0.042, 18.049], [11.605, 10.536, 19.682], [7.998, 1.762, 21.54], [8.623, 0.571, 15.793], [1.64, 7.014, 21.816], [5.644, 8.788, 19.223], [10.771, 7.017, 23.285], [8.328, 10.511, 23.352], [9.473, 8.765, 22.919], [10.724, 5.266, 21.332], [5.668, 6.812, 16.167], [3.074, 3.514, 23.354], [10.77, 10.516, 23.295], [5.47, 1.76, 21.346], [4.231, 0.081, 19.157], [8.031, 0.092, 17.567], [3.564, 10.073, 16.482], [9.476, 1.762, 22.923], [1.636, 10.516, 21.82], [5.518, 3.509, 23.303], [5.352, 10.154, 15.798], [10.587, 8.518, 19.256], [7.998, 5.265, 21.533], [8.329, 3.517, 23.348], [3.077, 7.011, 23.348], [6.739, 7.062, 19.717], [10.769, 3.515, 23.288], [2.59, 7.006, 17.559], [5.47, 5.26, 21.347], [10.662, 1.952, 19.173], [2.752, 1.765, 21.538], [8.33, 7.015, 23.347], [9.164, 9.134, 18.164], [7.782, 9.426, 12.77], [4.222, 7.659, 18.474], [8.133, 0.414, 13.952], [2.986, 2.463, 11.581], [2.991, 6.196, 13.399], [11.09, 2.277, 14.884], [7.364, 3.389, 15.491], [2.393, 8.552, 13.12], [10.273, 7.368, 12.399], [6.154, 1.218, 17.247], [2.486, 0.676, 11.991], [11.82, 1.572, 17.561], [7.88, 6.636, 13.122], [10.936, 8.51, 13.908], [5.486, 3.97, 11.931], [6.247, 5.589, 14.869]]}, "run_times": ["melt and quench of 2 cells with the learned potential PET-MAD, 64 runs (160 atoms): 2,010 to 4,848 s each on 4 vCPUs (AMD EPYC, Intel Xeon).", "r²SCAN relaxation, 128 runs (160 atoms): 110 to 1,041 s each on 16 vCPUs (AMD EPYC, Intel Xeon).", "HSE06 single point, 4 runs (160 atoms): 398 to 559 s each on 16 vCPUs (AMD EPYC)."]}